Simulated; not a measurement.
{"formula": "Y2IrCu", "space_group": "P4/mmm", "property": "Mössbauer parameters", "of": {"nucleus": "193Ir"}, "method": {"name": "r²SCAN", "program": "dft", "known_error": "These runs use's own PAW data, which differ from the ground state's."}, "notes": ["Spin–orbit coupling is left out, which can move the gradients at and beside Ir. In our tests it moved some heavy elements' by next to nothing, and Bi's in Bi₂Se₃ by over half."], "caution": "The crystal's structure or ground state is in some doubt; see the notes after the results.", "structure": {"cell": {"a": 4.857, "c": 3.431}, "sites": [["Y", "2e", 0, 0.5, 0.5], ["Ir", "1a", 0, 0, 0], ["Cu", "1c", 0.5, 0.5, 0]], "relaxed_in": "r²SCAN", "starting_structure": "a calculated one from the Open Quantum Materials Database"}, "values": {"sites": {"Ir": {"isomer_shift_mm_per_s": 1.86, "quadrupole_splitting_mm_per_s": 0.13, "Vzz_1e21_V_per_m2": 0.81, "asymmetry": 0, "Vzz_axis": "along c"}}}, "ground_state": {"method": "r²SCAN", "program": "dft", "energy_above_hull_meV_per_atom": 60, "magnetic_order": "none", "kind_of_order_is_decided_in_this_method": false}, "notes_on_the_results": {"notes": ["The parameters are for atoms at rest. Velocities are for the γ ray of 73 keV. The splitting has the sign of eQVzz, for the ground level's tabulated quadrupole moment Q of +751 mb (Stone, IAEA, INDC(NDS)-0833, 2021).", "At Ir, a coarser mesh of k-points changes the quadrupole splitting by 0.01 mm/s.", "By Löwdin's projections in the DFT code, Ir's d orbitals hold 8.17 electrons, and dxy + dx²−y² − (dxz + dyz)/2 − dz² is +0.04, with z along the axis of Vzz. These counts move charge from anions to cations, so they compare only between sites with like neighbours, and to about 0.03 electron. A positive imbalance makes Vzz more positive, but uneven p orbitals, which aren't counted, often outweigh it.", "The isomer shift is against Ir metal, from the density at the nucleus by a straight line that is fitted to the measured shifts of 7 sites. So few sites make the known error itself unsure, and five of them are complex ions, which we calculated in salts of our own choice.", "The remaining notes are on the crystal's structure and ground state.", "The crystal lies 60 meV per atom above another structure of this formula, one from Alexandria in space group P2_1/m."]}, "run_times": {"this_property": ["r²SCAN single point with electric field gradients (4 atoms, 12,716 k-points): 2.3 min on 4 vCPUs (Intel Xeon).", "r²SCAN single point with electric field gradients on a coarser k-mesh as a check (4 atoms, 4,608 k-points): 42 s on 4 vCPUs (Intel Xeon).", "r²SCAN single point (4 atoms, 2,560 k-points): 31 s on 4 vCPUs (Intel Xeon).", "Together these used 14 vCPU-minutes."]}}